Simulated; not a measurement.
{"formula": "FeCoPt", "space_group": "P6_3/mmc", "property": "optical response and colour of a metal", "method": {"name": "r²SCAN", "program": "dft", "known_error": "In our tests on 21 metals, its reflectance near 633 nm missed the measured one by 4 percentage points in the median, but by 19 to 28 in copper, TiN and AuAl₂, and in an earlier test by 38 in VN."}, "notes": ["The spectrum is that of independent particles, without local fields or spin–orbit coupling. The free electrons' damping isn't calculated, but taken as 0.1 eV. The transitions between bands are smeared by 0.1 eV, and their lifetimes, which would smooth peaks and dips, are left out.", "A reflectance is a flat surface's at normal incidence, and the colour is that of its mirror reflection in daylight. They and ε are means over polarisations. The film is free-standing and has that mean ε, and the sunlight is AM1.5G. The sphere is far smaller than the wavelength, and a value for a range is a mean over photon energy.", "These are the figures of the magnetic order that is given, and can change much with that order. The plasma energy and colour can be far off if the moments are false.", "The lowest plasmon is taken as the first energy at which ε₁ rises through zero with an ε₂ under 2, or under 5 if that zero is sharp. The strongest peak of energy loss can lie far higher. Over 8 eV ε₁ often grazes zero, so the plasmon can be many eV wide, and another zero could have counted. Its energy hasn't been tested against measurement.", "The remaining notes are on the crystal's structure and ground state.", "r²SCAN puts the magnetic metals Cr, Fe and Co too low in energy beside many of their compounds, so one that has been made can seem unstable, most of all where that element is among its competing phases.", "r²SCAN can give a metal moments that are too large, or that the real one lacks, and can choose the wrong order."], "caution": "The crystal's structure or ground state is in some doubt; see the notes after the results.", "structure": {"cell": {"a": 4.128, "c": 5.229}, "sites": [["Fe", "2c", "1/3", "2/3", 0.25], ["Co", "2d", "1/3", "2/3", 0.75], ["Pt", "2a", 0, 0, 0]], "relaxed_in": "r²SCAN", "starting_structure": "a calculated one from the Alexandria database"}, "values": {"unscreened_plasma_energy_of_free_electrons_eV": 5.17, "least_unscreened_plasma_energy_over_polarisations_eV": 4.58, "polarisation_of_plasmon_and_onset": "along c", "lowest_plasmon_eV": 13.97, "interband_onset_eV": 0.44, "reflectance_percent": {"450 nm": 64, "550 nm": 65, "633 nm": 63, "650 nm": 63}, "permittivity_at_633_nm": {"ε1": 0.68, "ε2": 37}, "interband_ε2": {"0.5 eV": 5.5, "0.75 eV": 24, "1 eV": 19, "1.25 eV": 33, "1.5 eV": 39, "2 eV": 36, "3 eV": 17, "5 eV": 6.6}, "colour_CIELAB": {"L*": 84, "a*": -2, "b*": 1, "C*": 2}, "sunlight_absorbed_by_an_opaque_piece_percent": 38, "daylight_through_a_10_nm_film_percent": 12, "width_of_hyperbolic_range_eV": 0.0, "absorption_of_a_small_sphere_in_water_um2_per_um3": {"400 to 700 nm": 10, "700 to 1350 nm": 3.4}, "mean_interband_ε2_from_800_to_2500_nm": 25}, "ground_state": {"method": "r²SCAN", "program": "dft", "energy_above_hull_meV_per_atom": 86, "magnetic_order": "ferromagnetic"}, "notes_on_the_results": {"notes": ["The free electrons' plasma energy is 5.17 eV (4.6 across c and 6.2 along c). The plasmon is given for light polarised along c, where the crystal conducts best. That polarisation's ε₁ first rises through zero at 0.99 eV, but with an ε₂ of 13 that is too damped to count as a plasmon. The lowest zero that is sharp, or has little loss, is the plasmon at 13.97 eV.", "Up to 8 eV, the mean ε₂ of the transitions between bands has a local peak of 42 at 1.7 eV. For light polarised along c, the ε₂ of the transitions between bands first reaches 1 at 0.44 eV. A clear window, in which it stays under 1 just above the plasmon, is looked for only where the plasmon lies under 5 eV.", "At 633 nm, by axis, ε is 1.4 + 43i across c and −0.75 + 27i along c. Depending on the polarisation, it reflects 65% across c and 59% along c, a contrast of 6 points.", "The absorption of a small sphere of it in water has no strong, clear peak between 0.5 and 5 eV, but rises to 80 μm² per μm³ by 5 eV. The sphere's plasmon needs ε₁ near −3.5 and a small ε₂.", "From 6.94 eV to 7.41 eV, ε₁ is negative for one polarisation and positive for another, and that is the widest of several such stretches. But to count as hyperbolic it has to be larger in size than ε₂ in both, and no such range is 0.05 eV wide. Within that stretch it comes nearest at 7.28 eV, where ε is −0.35 + 2.9i across c and 0.26 + 3.9i along c.", "The remaining notes are on the crystal's structure and ground state.", "The search of magnetic orders also led to another form, with space group P-3m1 and 13.00 Å³ per atom, which is 19 meV per atom lower, and which the energy above the hull doesn't count."]}, "run_times": {"this_property": ["r²SCAN single point with independent-particle optics (6 atoms, 1,440 k-points, 113 bands, k·p interpolation between the k-points, spin-polarised): 5.9 min on 4 vCPUs (Intel Xeon)."]}}